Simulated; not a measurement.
{"subject": "Diffusion of one Co adatom on Ru(0001) with Sb in a quarter of its top layer", "series": ["Adatoms on Ru(0001) with Sb in a quarter of its top layer, in which the adatom changes", "Co adatoms on Ru(0001), with a solute in a quarter of its top layer, in which the solute changes"], "substrate": "The cell has Ru₆₀Sb₄ and one adatom, in 10.76 × 10.76 Å at 60°, and is 21.9 Å high. It was cut from the hcp crystal (a = 2.691 Å in PBEsol, and r²SCAN+rVV10's c/a of 1.577), with close-packed rows along x, and its lowest 32 atoms are held. The added element's arrangement is a chosen model, p(2×2), and wasn't compared with others, such as mixed, clustered or misfitted ones. The clean slab was relaxed in each semilocal method, also from one random shake, which found nothing lower by over 0.02 eV. No other reconstruction was tried, whatever the real face does.", "method": {"PBEsol": "Plane-wave PAW in the DFT code, with a cutoff of 420 eV (the middle of a smooth one), 3 × 3 k-points centred on Γ, Gaussian smearing of 0.15 eV extrapolated to zero, and a dipole correction. Spin is collinear, with a free moment. Each site and saddle is converged to 0.03 eV/Å on DFT's own forces, and each saddle's DFT curvature along its path is negative or nearly zero, unless a doubt says otherwise. Forces had an SCF tolerance of 1e-6 eV an atom, which is looser than the default. Each energy had the default, and the program's search for lower electronic states. In a magnetic slab that search keeps the order of the slab's moments.", "r²SCAN+rVV10": "Converged in the same way at its own lattice constant (+0.2%), with a cutoff of 510 eV. Its points began at PBEsol's, and it had no search of its own for other sites or paths.", "RPBE": "Converged in the same way at its own lattice constant (+1.6%), with a cutoff of 420 eV. Its points began at PBEsol's, and it had no search of its own for other sites or paths.", "search": "The learned potential PET-OMat-S v1.0.0 and then PET-OMAD-S v1.0.0, corrected to this case's 29 PBEsol points, proposed the structures. From 9 unlike places it found 3 sites and traced 3 paths between sites, and 12 exchanges with one surface atom, of which DFT followed the lowest if it came within about 0.6 eV of the hops. Every energy here is DFT's, but which sites a saddle joins, and the stability of each point in other directions, rest on that corrected potential.", "left_out": "The energies have no zero-point or thermal part, and no spin–orbit coupling. The cell is neutral, and the surface has no defects but those named."}, "known_errors": ["No measurement on a strained, capped, alloyed or partly covered metal was compared. Against 87 measured barriers on flat faces, mostly of metals, r²SCAN+rVV10's median error is 26% (0.08 eV), more often too high than too low, which misses our mark of 20%. Between cases that share an adatom or a substrate and differ by over 0.1 eV, it has the right order in 169 of 186 pairs, with a mean error of 47% of the mean difference. The measurements have errors too, and those of different laboratories sometimes differ severalfold. On the 67 that all three have, the median errors are 25% in r²SCAN+rVV10, 26% in PBEsol and 19% in RPBE.", "Against 26 measured adsorption energies of metal atoms, nearly all on metals, r²SCAN+rVV10's median error is 26% (0.53 eV; always guessing the measured median gives 15%), and it binds too strongly in 21. That misses our mark of 10%.", "A harder search from other starts, begun on another potential, was made for 24 random cases of this sort. It changed none of 31 barriers by over 0.03 eV, and 2 more had a value in only one of the searches. Rearranged structures are only met by chance, and it met one over 0.1 eV below the usual search's lowest in 1 of those cases. In one its lowest site was 1.6 eV (20%) higher.", "In 15 random cases on flat metals, two more layers with a finer k-mesh and more vacuum changed barriers by a mean of 0.01 eV (2% of their mean size) and at most 0.03 eV, and adsorption energies by a mean of 0.04 eV (1% or less of their mean size) and at most 0.14 eV. In 1 case the larger cell gave no barrier. In one more the two cells' lowest sites were unlike structures, 2.8 eV apart.", "In 11 random cases on flat metals, a wider cell changed barriers by a mean of 0.01 eV (3% of their mean size) and at most 0.07 eV, and adsorption energies by a mean of 0.04 eV (1% of their mean size) and at most 0.11 eV. In one more the two cells' lowest sites were unlike structures, 1.1 eV apart."], "meanings": "An adsorption energy is from the clean slab and the free atom, and is negative where the atom binds. A barrier for hopping is the highest saddle on the lowest route that was found from the adatom's lowest site to a copy of it, less that site's energy. A structure counts as rearranged, and not as a site, if an atom of the slab has left its place, or if the adatom lies over 2 Å below where it would touch the slab from above (by covalent radii). In an exchange the adatom takes a surface atom's place, and that atom becomes the adatom. Its barrier also counts from the lowest site.", "doubts": ["Some of these results are doubtful; see the notes after them."], "energies_eV": {"barrier for hopping, in the easiest direction": {"PBEsol": 0.711, "r²SCAN+rVV10": 0.636, "RPBE": 0.62}, "barrier for exchange with a surface atom": {"PBEsol": 0.906, "r²SCAN+rVV10": 0.782, "RPBE": 0.682}, "adsorption energy": {"PBEsol": -4.295, "r²SCAN+rVV10": -3.466, "RPBE": -3.057}, "energy after an exchange, from the adatom's lowest site": {"PBEsol": -1.839}}, "agreement_between_methods": ["The barrier for hopping spans 0.091 eV among these 3 methods, or 14% of their mean size.", "The adsorption energy spans 1.238 eV among these 3 methods, or 34% of their mean size.", "Of the easiest hop and exchange, the easiest hop is lower in PBEsol, r²SCAN+rVV10 and RPBE.", "They agree on the sign of each energy that more than one of them gives."], "rates_per_second": {"about": "At 25, 100, 250 and 400 °C, for crossing one copy of that saddle from the site that its barrier counts from, by transition-state theory with no tunnelling or recrossing. Every method takes PBEsol's prefactors, which treat the adatom alone, on a held slab, as a quantum harmonic oscillator. The prefactors haven't been checked against measurements, and an error of 0.1 eV in a barrier changes a rate 49-fold at 25 °C and 5.6-fold at 400 °C.", "hopping, in the easiest direction": {"prefactor": "2.7e12, 2.7e12, 2.7e12, 2.7e12 (from vibrations of 3.7, 3.7 and 6.6 THz at the site, and 4.8 and 7.0 THz across the saddle)", "PBEsol": "2.6e0, 6.7e2, 3.8e5, 1.3e7", "r²SCAN+rVV10": "4.7e1, 6.9e3, 2.0e6, 4.6e7", "RPBE": "8.8e1, 1.1e4, 2.8e6, 6.1e7", "fastest_over_slowest": "35, 17, 7.5, 4.8"}, "exchange with a surface atom": {"prefactor": "2.7e12, 2.7e12, 2.7e12, 2.7e12 (assumed to be that for hopping in the easiest direction, so these rates may be tenfold off or more)", "PBEsol": "1.3e-3, 1.6e0, 5.0e3, 4.4e5", "r²SCAN+rVV10": "1.6e-1, 7.3e1, 7.8e4, 3.7e6", "RPBE": "7.9e0, 1.6e3, 7.2e5, 2.1e7", "fastest_over_slowest": "6.1e3, 1.1e3, 1.4e2, 48"}}, "routes_in_PBEsol": {"barrier for hopping, in the easiest direction": "Routes of this height span the whole plane. On the corrected potential one of them has 4 moves, of 0.2, 3.0, 3.0 and 0.2 Å, and advances by (2.7, 4.7) Å. A move of under 0.3 Å is the surface's own rearrangement, such as a dimer's flip.", "barrier for exchange with a surface atom": "On the corrected potential the Sb atom that is pushed out ends 5.9 Å from where the adatom was."}, "sites_and_saddles_in_PBEsol": {"lowest site": {"place": "an hcp hollow (above an atom of the second layer)", "nearest_neighbours_A": "3 Ru at 2.34", "height_over_the_clean_slab's_outermost_atom_A": 1.3, "most_displaced_atom_of_the_slab": "Ru, by 0.08 Å", "adatom's_Bader_charge_e": 0.1, "adatom's_Hirshfeld_moment_muB": 1.74, "cell's_moment_muB": 2.3, "change_in_the_work_function_eV": -0.28, "atoms_around_the_adatom_A": "Co 0.00 0.00 0.00; Ru -1.40 -0.81 -1.69; Ru 0.00 1.61 -1.69; Ru 1.39 -0.81 -1.69; Sb 2.71 1.56 -1.30; Sb -2.71 1.56 -1.30; Sb 0.00 -3.13 -1.30; Ru 0.00 0.00 -3.81"}, "saddle of the hop": {"energy_over_the_lowest_site_eV": 0.711, "place": "0.4 Å from a bridge", "nearest_neighbours_A": "1 Ru at 2.19, 1 Sb at 2.44", "height_over_the_clean_slab's_outermost_atom_A": 1.43, "most_displaced_atom_of_the_slab": "Sb, by 0.24 Å", "adatom's_Bader_charge_e": 0.07, "adatom's_Hirshfeld_moment_muB": 1.54, "cell's_moment_muB": 1.65, "change_in_the_work_function_eV": -0.29, "adatom's_rough_share_of_the_motion_along_the_path": 0.95, "atoms_around_the_adatom_A": "Co 0.00 0.00 0.00; Ru -1.05 0.08 -1.92; Sb 1.95 0.08 -1.46; Ru 0.37 -2.12 -1.79; Ru 0.39 2.30 -1.84; Ru -2.33 -2.30 -1.89; Sb -3.63 0.09 -1.37; Ru -2.36 2.48 -1.85; Ru 0.38 0.85 -3.97"}, "saddle of the exchange": {"energy_over_the_lowest_site_eV": 0.906, "nearest_neighbours_A": "2 Ru at 2.27, 1 Sb at 2.39", "height_over_the_clean_slab's_outermost_atom_A": 0.94, "most_displaced_atom_of_the_slab": "Sb, by 1.70 Å, with its neighbours 1 Co at 2.39, 2 Ru at 2.60 Å", "adatom's_Bader_charge_e": 0.03, "adatom's_Hirshfeld_moment_muB": 1.22, "cell's_moment_muB": 1.46, "change_in_the_work_function_eV": -0.03, "adatom's_rough_share_of_the_motion_along_the_path": 0.6, "atoms_around_the_adatom_A": "Co 0.00 0.00 0.00; Ru 0.22 1.77 -1.40; Ru 1.64 -0.70 -1.40; Sb -2.04 -1.17 0.42; Ru -2.35 1.44 -1.36; Ru 0.07 -2.77 -1.36; Ru 0.19 0.10 -3.44; Ru 2.93 1.69 -1.37; Ru -2.49 -2.96 -1.42; Ru -3.81 -0.68 -1.42"}, "end of the exchange": {"energy_over_the_lowest_site_eV": -1.839, "nearest_neighbours_A": "1 Ru at 2.51, 2 Ru at 2.53, 2 Ru at 2.55, 2 Ru at 2.57, 2 Ru at 2.63", "height_over_the_clean_slab's_outermost_atom_A": -0.54, "most_displaced_atom_of_the_slab": "Sb, by 3.27 Å, with its neighbours 2 Ru at 2.59, 1 Ru at 2.74 Å", "place": "in the place of the atom that it pushed out", "adatom's_Bader_charge_e": 0.1, "adatom's_Hirshfeld_moment_muB": 0.45, "cell's_moment_muB": 0.37, "change_in_the_work_function_eV": 0.09, "atoms_around_the_adatom_A": "Co 0.00 0.00 0.00; Ru 1.32 0.76 -1.99; Ru -0.01 -1.54 -2.01; Ru -1.34 0.76 -2.01; Ru 2.54 -0.02 0.09; Ru 1.25 2.22 0.09; Ru 1.29 -2.22 0.09; Ru -1.28 2.23 0.09; Ru -1.26 -2.30 0.09; Ru -2.62 0.06 0.09; Sb -2.44 -1.41 2.22; Ru 2.68 -1.56 -1.97; Ru -0.01 3.10 -1.97; Ru -2.71 -1.56 -1.96; Ru -0.02 -0.01 -4.09"}}, "clean_surface": {"work_function_eV": {"PBEsol": 4.6, "r²SCAN+rVV10": 4.6, "RPBE": 4.33}, "top_layer's_d_band_centre_from_the_Fermi_level_eV": {"PBEsol": {"Ru": -1.45}}, "largest_Hirshfeld_moment_of_an_atom_muB": {"PBEsol": 0.0, "r²SCAN+rVV10": 0.49, "RPBE": 0.0}}, "free_atom": {"moment_muB": {"PBEsol": 3.0, "r²SCAN+rVV10": 3.0, "RPBE": 3.0}}, "notes_on_the_results": {"doubts": ["The clean slab is magnetic in r²SCAN+rVV10 (up to 0.49 μB on an atom), but not in PBEsol and RPBE. That magnetism may be an error of the functional, which its values then carry."]}, "run_times": ["r²SCAN+rVV10 relaxation of a bulk metal in the DFT code (2 atoms): 12 s on 8 vCPUs (AMD EPYC).", "r²SCAN+rVV10 relaxation of a clean slab (64 atoms): 920 s on 16 vCPUs (AMD EPYC).", "PBEsol relaxation of a bulk metal in the DFT code (2 atoms): 8 s on 8 vCPUs (AMD EPYC).", "PBEsol relaxation of a clean slab, 2 runs (64 atoms): 103 to 359 s each on 16 vCPUs (AMD EPYC).", "search for sites and paths on the learned potential PET-OMat-S v1.0.0 (65 atoms): 257 s on 8 vCPUs (AMD EPYC).", "PBEsol single points that steer the search in the DFT code, 7 runs (65 atoms): 11 to 25 s each on one H100.", "search for sites and paths on the learned potential PET-OMAD-S v1.0.0, corrected to the DFT points so far, 5 runs (65 atoms): 237 to 395 s each on 8 vCPUs (AMD EPYC, Intel Xeon).", "PBEsol points that settle a minimum, and its search for lower states, in the DFT code, 2 runs (65 atoms): 29 to 40 s each on one H100.", "PBEsol points that settle a saddle, and its search for lower states, in the DFT code, 3 runs (65 atoms): 38 to 42 s each on one H100.", "PBEsol single point of a clean slab, with the search for lower states, in the DFT code (64 atoms): 216 s on 16 vCPUs (AMD EPYC).", "PBEsol states of a free atom in the DFT code (1 atoms): 26 s on 8 vCPUs (AMD EPYC).", "PBEsol single points for the adatom's vibrations in the DFT code, 2 runs (65 atoms): 27 to 43 s each on one H100.", "r²SCAN+rVV10 single point of a clean slab, with the search for lower states, in the DFT code (64 atoms): 24 s on one H100.", "r²SCAN+rVV10 states of a free atom in the DFT code (1 atoms): 152 s on 8 vCPUs (AMD EPYC).", "r²SCAN+rVV10 points that settle a minimum, and its search for lower states, in the DFT code (65 atoms): 85 s on one H100.", "r²SCAN+rVV10 points that settle a saddle, and its search for lower states, in the DFT code, 3 runs (65 atoms): 87 to 226 s each on one H100.", "RPBE relaxation of a bulk metal in the DFT code (2 atoms): 8 s on 8 vCPUs (AMD EPYC).", "RPBE relaxation of a clean slab, 2 runs (64 atoms): 139 to 420 s each on 16 vCPUs (AMD EPYC).", "RPBE single point of a clean slab, with the search for lower states, in the DFT code (64 atoms): 388 s on 16 vCPUs (Intel Xeon).", "RPBE states of a free atom in the DFT code (1 atoms): 30 s on 8 vCPUs (AMD EPYC).", "RPBE points that settle a minimum, and its search for lower states, in the DFT code (65 atoms): 44 s on one H100.", "RPBE points that settle a saddle, and its search for lower states, in the DFT code, 3 runs (65 atoms): 35 to 41 s each on one H100."]}